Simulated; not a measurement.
{"formula": "Pr5Sn3", "space_group": "P6_3/mcm", "property": "surface energy and work function", "of": {"face": "(0 0 0 1)", "termination": "half a plane of Pr, with Pr3Sn3 at 1.74 Å beneath it as cut"}, "method": {"name": "r²SCAN on a slab", "program": "our DFT code", "known_error": "In our r²SCAN tests on four faces of Fe and Ni, work functions were 0.25 to 1.0 eV too low, and Fe's mean surface energy matched measurement; other magnets' are untested."}, "notes": ["The slab was started in the crystal's magnetic order, and no other was tried at the face.", "The surface stress is rough: in our test on one face of a metal, it went from 0.8 to 1.9 N/m with the mesh and the thickness.", "The cut leaves half of one plane on each side, and a face that ends in a whole plane can have very different values.", "The cut breaks 18.4 Pr–Pr (3.47 to 4.15 Å) and 15.8 Pr–Sn (3.37 to 3.75 Å) bonds per nm², for the two new faces together.", "The slab is bare and stoichiometric. A learned potential (PET-OMat) chose its cut and starting positions, from which r²SCAN relaxed it. A reconstruction may have been missed, and no other thickness was tried.", "The values leave out spin–orbit coupling.", "The remaining notes are on the crystal's structure and ground state.", "Pr is calculated as trivalent, with its 4f electrons held in the core, so their moment and levels are left out. Its PAW file is pslibrary's, regenerated with an added f projector that was set by agreement with VASP.", "The ground state's values with spin–orbit coupling are our DFT code's without it, plus the changes that VASP finds in r²SCAN, since our DFT code can't add it with our PAW files that hold 4f electrons in the core."], "caution": "The crystal's structure or ground state is in some doubt; see the notes after the results.", "values": {"surface_energy_J_per_m2": 0.83, "work_function_eV": 2.67, "tensile_surface_stress_averaged_over_directions_N_per_m": -0.4, "outer_atoms_move_out_from_slab_middle_A": {"Pr": -0.2}}, "structure": {"cell": {"a": 9.372, "c": 6.945}, "sites": [["Pr", "4d", "1/3", "2/3", 0], ["Pr", "6g", 0.2432, 0, 0.25], ["Sn", "6g", 0.6067, 0, 0.25]], "relaxed_in": "r²SCAN", "starting_structure": "a calculated one from the Materials Project", "slab": {"atoms": 32, "thickness_A": 13.9, "surface_cell": {"a": 9.37, "b": 9.37, "gamma": 120.0}}}, "ground_state": {"method": "r²SCAN", "program": "our DFT code", "energy_above_hull_meV_per_atom": 0, "magnetic_order_without_4f_moments": "ferromagnetic", "kind_of_order_is_decided_in_this_method": false}, "notes_on_the_results": {"notes": ["Another cut of this face gives 0.86 J/m², as the mean of its two sides.", "The remaining notes are on the crystal's structure and ground state.", "DFT often gives a metal weak moments, outside its 4f shells, that the real one lacks, so this one's may not be real. In the real crystal, ordered 4f spins can induce such weak moments, and set their order."]}, "run_times": {"this_property": ["The learned potential PET-OMat, first guess at the structure, which DFT may not use (16 atoms): 7 s on 4 vCPUs (Intel Xeon).", "The learned potential PET-OMat, screening and relaxations of candidate slabs, 3 runs (at most 96 atoms): from 58 s (1 face) to 4.6 min (12 faces) on 16 vCPUs (AMD EPYC), summing to 6.8 min.", "Our DFT code, r²SCAN relaxation in a fixed cell (32 atoms, 16 k-points, spin-polarised, cell with vacuum, 7 steps): 7.5 min on 4 vCPUs (AMD EPYC 9R45).", "Our DFT code, r²SCAN relaxation in a fixed cell, 2 runs (32 atoms, spin-polarised, cell with vacuum): 1.9 min (16 k-points, 11 steps) and 6.3 min (24 k-points, 7 steps) on 16 vCPUs.", "Our DFT code, r²SCAN single point, 2 runs (spin-polarised): 2.2 min (16 atoms, 384 k-points) and 2.4 min (32 atoms, 36 k-points, cell with vacuum) on 16 vCPUs (AMD EPYC).", "Our DFT code, r²SCAN single point (16 atoms, 360 k-points, spin-polarised): 4.8 min on 4 vCPUs (Intel Xeon Platinum 8488C).", "Our DFT code, r²SCAN single point, 2 runs (32 atoms, spin-polarised, cell with vacuum): 6 s (36 k-points) and 12 s (48 k-points) on one H100 GPU.", "Our DFT code, r²SCAN relaxation in a fixed cell, 3 runs (32 atoms, spin-polarised, cell with vacuum): from 2.6 min (16 k-points, 4 steps) to 12 min (16 k-points, 10 steps) on 16 vCPUs (AMD EPYC), summing to 18 min.", "Our DFT code, r²SCAN single point, 4 runs (spin-polarised): from 2.3 min (32 atoms, 30 k-points, cell with vacuum) to 20 min (32 atoms, 48 k-points, cell with vacuum) on 16 vCPUs (AMD EPYC), summing to 35 min.", "Together these used 20 vCPU-hours and 17 s of an H100.", "These runs were for 6 cuts of its faces together."]}}